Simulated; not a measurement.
{"formula": "GeNb3S6", "space_group": "P6_3/mcm", "property": "band gap", "method": {"name": "HSE06, without phonons or spin–orbit coupling", "program": "dft", "known_error": "In our tests HSE06 closed several narrow gaps, of up to 0.3 eV, and an optical one of 0.75 eV. A zero can also be false where the real crystal has a lower symmetry."}, "notes": ["The calculation keeps the crystal's symmetry, so it could miss a gap that needs orbitals or charges to order, or atoms to pair."], "structure": {"cell": {"a": 5.81, "c": 13.557}, "sites": [["Ge", "2b", 0, 0, 0], ["Nb", "2a", 0, 0, 0.25], ["Nb", "4c", "1/3", "2/3", 0.25], ["S", "12k", 0.3339, 0, 0.135]], "relaxed_in": "r²SCAN", "starting_structure": "a measured one from the Crystallography Open Database"}, "values": {"band_gap_eV": 0.0}, "ground_state": {"method": "r²SCAN", "program": "dft", "energy_above_hull_meV_per_atom": 0, "band_gap_eV": 0.0, "magnetic_order": "none"}, "run_times": {"this_property": ["HSE06 single point with band energies (20 atoms, 50 k-points, bands at 4 k-points): 2.5 min on 16 vCPUs (AMD EPYC).", "HSE06 single point (20 atoms, 50 k-points): 70 s on 16 vCPUs (AMD EPYC).", "Together these used 58 vCPU-minutes."]}}